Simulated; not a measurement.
{"formula": "CaCuIn2", "space_group": "Cmcm", "property": "Raman spectrum", "method": {"name": "harmonic modes at Γ, from force constants by perturbation theory in r²SCAN", "program": "The DFT code, with our own scripts for the modes and their symmetries", "known_error": "In our tests on 8 metals, half of 23 measured Raman lines were met within 2.1%, but three were 13 to 15% off."}, "notes": ["The lines' areas aren't calculated.", "The k-points can move a metal's low modes far: in our tests a denser mesh raised one by half in one metal, and made a large imaginary one real in another."], "caution": "Some of these results are doubtful; see the notes after them.", "structure": {"cell": {"a": 4.432, "b": 10.74, "c": 7.431}, "sites": [["Ca", "4c", 0, 0.067, 0.25], ["Cu", "4c", 0, 0.7846, 0.25], ["In", "8f", 0, 0.3557, 0.0516]], "relaxed_in": "r²SCAN", "starting_structure": "a measured one from the Crystallography Open Database"}, "values": {"lines_allowed_by_symmetry": 12, "strongest_line_cm-1": null, "strongest_line_percent_of_area": null, "strongest_line_efficiency_1e-9_per_cm_per_sr": null, "total_efficiency_1e-9_per_cm_per_sr": null, "lines": [{"frequency_cm-1": 82, "symmetry": "B1g", "kinetic_energy_and_motion": "In 68%, Cu 31%"}, {"frequency_cm-1": 86, "symmetry": "B3g", "kinetic_energy_and_motion": "In 78%, Cu 17%"}, {"frequency_cm-1": 94, "symmetry": "Ag", "kinetic_energy_and_motion": "In 54%, Ca 23%, Cu 23%"}, {"frequency_cm-1": 96, "symmetry": "B3g", "kinetic_energy_and_motion": "In 86%"}, {"frequency_cm-1": 106, "symmetry": "B2g", "kinetic_energy_and_motion": "In 100%"}, {"frequency_cm-1": 112, "symmetry": "Ag", "kinetic_energy_and_motion": "Cu 59%, In 41%"}, {"frequency_cm-1": 140, "symmetry": "B1g", "kinetic_energy_and_motion": "Ca 47%, Cu 43%"}, {"frequency_cm-1": 149, "symmetry": "Ag", "kinetic_energy_and_motion": "In 83%"}, {"frequency_cm-1": 160, "symmetry": "B3g", "kinetic_energy_and_motion": "Cu 68%, In 27%"}, {"frequency_cm-1": 174, "symmetry": "B1g", "kinetic_energy_and_motion": "Ca 52%, Cu 27%, In 22%"}, {"frequency_cm-1": 178, "symmetry": "B3g", "kinetic_energy_and_motion": "Ca 86%"}, {"frequency_cm-1": 186, "symmetry": "Ag", "kinetic_energy_and_motion": "Ca 63%, In 22%"}], "optical_modes_by_where_symmetry_allows_them": {"Raman": "4Ag + 3B1g + B2g + 4B3g", "infrared": "3B1u + 3B2u + 2B3u", "neither Raman nor infrared": "Au"}}, "ground_state": {"method": "r²SCAN", "program": "dft", "energy_above_hull_meV_per_atom": 39, "magnetic_order": "none"}, "notes_on_the_results": {"notes": ["In r²SCAN the crystal has no gap, so any laser would be in resonance.", "A separate calculation of its harmonic spectrum, by frozen waves, found no imaginary mode at its own wavevectors."]}, "run_times": {"this_property": ["r²SCAN DFPT Γ-point phonons with their ground state (8 atoms, 540 k-points): 7.9 min on 16 vCPUs (AMD EPYC)."]}}